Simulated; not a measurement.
{"formula": "Rb3ThU2O9", "space_group": "P3m1", "property": "magnetic ground state among collinear orders", "method": {"name": "r²SCAN+U (U = 1 eV on uranium)", "program": "dft", "known_error": "On oxides and halides of Ce and uranium we have tested it on only two measured magnets, which are too few to give its error."}, "notes": ["The moments are spins alone, and a site's is that within a sphere whose radius is about 0.4 of its atom's shortest bond.", "A label such as U2 counts that element's sites, in the structure's order.", "The values with spin–orbit coupling rest on a further run, with no atom moved and the spins started along c. All the others leave it out. A small change in an actinide's spin doesn't show that the coupling matters little.", "The moments on uranium are the spins alone, without the orbital moment, which opposes the spin and is usually as large or larger. The real moments on uranium, and their order, may be quite different, or they may vanish.", "In our tests on UO₂, CeO₂ and CeF₃, the gap in r²SCAN+U was about 1 to 3 eV too narrow (against the measured gaps in Chen and Kaltsoyannis, J. Phys. Chem. C 126, 11426, 2022; Lukens et al., Chemical Science, 2023; and Itoh et al., Journal of Luminescence, 2009).", "With spin–orbit coupling a gap in r²SCAN+U is usually too narrow, so it needn't be nearer the real one than the gap without.", "With a U, an order of the f orbitals can distort a crystal far more than it really does."], "caution": "Some of these results are doubtful; see the notes after them.", "structure": {"cell": {"a": 6.208, "c": 7.606}, "sites": [["Rb", "1a", 0, 0, 0], ["Rb", "1b", "1/3", "2/3", 0.332], ["Rb", "1c", "2/3", "1/3", 0.6653], ["Th", "1a", 0, 0, 0.4974], ["U", "1b", "1/3", "2/3", 0.8371], ["U", "1c", "2/3", "1/3", 0.1631], ["O", "3d", 0.1762, 0.8238, 0.6793], ["O", "3d", 0.4959, 0.5041, 0.9954], ["O", "3d", 0.8269, 0.1731, 0.3234]], "relaxed_in": "r²SCAN+U (U = 1 eV on uranium)", "starting_structure": "a calculated one from the Alexandria database"}, "values": {"magnetic_order": "ferromagnetic", "kind_of_order_is_decided_in_this_method": false, "net_moment_μB_per_formula_unit": 1.0, "magnetisation_T": 0.046, "site_moments_μB": {"U2": 0.9}, "with_spin_orbit": {"sizes_of_spin_moments_μB": {"U": {"from": 0.02, "to": 0.83}}, "net_spin_moment_μB_per_formula_unit": 0.94}, "without_it_on_the_same_k_points": {"sizes_of_spin_moments_μB": {"U": {"from": 0.02, "to": 0.9}}, "net_spin_moment_μB_per_formula_unit": 1.0}, "list_of_orders": [{"order": "spins opposed in 2/3 of the U2–U2 pairs at 6.21 Å and all at 7.61 Å", "energy_meV_per_magnetic_atom": 0.0}, {"order": "parallel spins", "energy_meV_per_magnetic_atom": 0}, {"order": "spins opposed in none of the U2–U2 pairs at 6.21 Å and all at 7.61 Å", "energy_meV_per_magnetic_atom": 0.0}, {"order": "spins opposed in 2/3 of the U2–U2 pairs at 6.21 Å and none at 7.61 Å", "energy_meV_per_magnetic_atom": 0.1}]}, "ground_state": {"method": "r²SCAN+U", "program": "dft", "energy_above_hull_meV_per_atom": 48}, "notes_on_the_results": {"notes": ["By their coarse meshes of k-points, the list's energies can be several meV off.", "The lowest orders that were compared lie within 1 meV per magnetic atom of each other, so in this method the crystal would order only below about 10 K, if at all, unless other pairs of spins couple more strongly.", "The crystal's structure is within 0.1 Å of space group P-3m1.", "The crystal's relaxation began in space group P-3m1 with 15 atoms in the primitive cell, and didn't keep that symmetry.", "The magnetic order is undecided, since the lowest states are too close to rank with confidence. One of them has opposed spins and no net moment, and the values are for another.", "This is the lowest state found from five collinear starts. The list's distances and energies, per magnetic atom, are from rougher runs with fewer k-points, on the structure relaxed from parallel spins. With the full k-points, and relaxed only where that promised a gain, the best other state lies within 0.1 meV per magnetic atom of it. The list leaves out the state without moments, which lies at +873. The atoms that count as magnetic here are half of the U.", "The electrons with a U may settle in several states, and this is the lowest that a search found in this cell. The orbitals with a U have less symmetry than the starting structure, and the atoms were free to follow. A run that starts from free atoms' orbitals, with high parallel spins, ends instead in a metal. That lies 9 meV per atom above the lowest state that a search of the orbitals finds, with both on a starting guess that a learned potential had relaxed and DFT hadn't."]}}